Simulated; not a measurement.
{"formula": "ZrO1.5S0.5", "space_group": "P2_1/c", "property": "random alloy", "of": {"alloy": "Zr(O1-xSx)2", "x": 0.25}, "method": {"name": "r²SCAN on a special quasirandom cell of 120 atoms, at 0 K and without the entropy of mixing; the gap is HSE06's without spin–orbit coupling, self-consistent on one k-point, plus what a dense mesh adds in the end members, and with degenerate band edges averaged", "program": "The DFT code, and icet 4.0 for the arrangement", "known_error": "In our tests on 150 semiconductors to which it gave 1 to 4 eV, HSE06 missed the measured gap by 0.3 eV on average, and was up to about 1 eV too narrow in ionic ones."}, "notes": ["S is spread evenly over 2 kinds of site, though real atoms may prefer one.", "The formation energy is relative to ω-Zr (lower in r²SCAN than its usual form), O₂ molecules and orthorhombic S₈.", "Our list of phases has no other structure of this formula, so none was compared.", "Coordinates of k are in the reciprocal axes of the conventional cell."], "caution": "Some of these results are doubtful; see the notes after them.", "values": {"band_gap_eV": 2.85, "band_gap_with_spin_orbit_eV": 2.85, "gap_type": null, "bowing_at_this_x_eV": null, "end_members_gaps_in_this_structure_eV": {"ZrO2": 5.21, "ZrS2": 1.46}, "mixing_energy_meV_per_atom": 166.5, "interaction_parameter_eV_per_shared_site": 1.332, "formation_energy_eV_per_atom": -3.075, "density_g_per_cm3": 5.06, "volume_Å3_per_atom": 14.35, "volume_above_vegards_law_percent": 4.6}, "structure": {"cell": {"a": 5.505, "b": 5.634, "c": 5.637, "beta": 99.85}, "sites": [["Zr", "4e", 0.2348, 0.05, 0.2871], [{"O": 0.75, "S": 0.25}, "4e", 0.0391, 0.7347, 0.5332], [{"O": 0.75, "S": 0.25}, "4e", 0.4276, 0.1489, 0.6748]], "relaxed_in": "r²SCAN", "starting_structure": "one between the relaxed ZrO2 and ZrS2, both begun in the structure of ZrO2, which is a measured one from the Crystallography Open Database"}, "ground_state": {"method": "r²SCAN", "program": "dft", "energy_above_hull_meV_per_atom": 195}, "notes_on_the_results": {"notes": ["The cell didn't keep the structure that is given, since its atoms moved up to 1.5 Å from their sites, so its values are those of a distorted form.", "The valence top has only 17% of its weight at Γ and the conduction bottom has only 12% of its weight at zone-boundary point k = (0.5, 0, 0), unlike an end member's, so the gap counts as neither direct nor indirect. It may be narrower in a larger cell.", "The bowing has no value, since a band edge is unlike the end members'. Taken as they stand, the gaps would give 7.62 eV.", "Among measured and predicted phases the hull is of ZrO2 (P2_1/c) and ZrOS (P2_13), and lies 29 meV per atom below the end members in this structure, from which the mixing energy is taken.", "The structure is the supercell's average, in ZrO2's symmetry, and the atoms lie up to 1.50 Å from its sites. A learned potential took the relaxation's first steps, and DFT finished it."]}, "run_times": {"this_property": ["r²SCAN single point, 7 runs (12 atoms): from 7 s (150 k-points) to 32 s (36 k-points, spin-polarised) on 4 vCPUs, summing to 2.3 min.", "r²SCAN relaxation, 3 runs (12 atoms): from 20 s (3×3×3 k-mesh, 9 steps) to 70 s (72 k-points, 6 steps) on 4 vCPUs, summing to 1.9 min.", "r²SCAN relaxation (120 atoms, 2×2×2 k-mesh, 10 steps): 27 min on 16 vCPUs (AMD EPYC).", "r²SCAN single point with band energies, 3 runs: from 5 s (12 atoms, 72 k-points, bands at 148 k-points) to 5.2 min (120 atoms, 1 k-point, bands at 5 k-points) on 16 vCPUs, summing to 5.5 min.", "r²SCAN single point with band energies, 6 runs (12 atoms): from 6 s (72 k-points, bands at 31 k-points) to 22 s (36 k-points, bands at 49 k-points) on 4 vCPUs, summing to 61 s.", "The learned potential PET-MAD, first guess at the structure, which DFT may not use (12 atoms): 16 s on 4 vCPUs (AMD EPYC).", "The learned potential PET-MAD, relaxations of the shaken end members, with the choice of their supercell (120 atoms): 81 s on 4 vCPUs (AMD EPYC).", "HSE06 single point with band energies, 4 runs (12 atoms, bands at 4 k-points): from 26 s (10 k-points) to 2.7 min (72 k-points) on 16 vCPUs (AMD EPYC), summing to 5.3 min.", "icet and the learned potential PET-MAD, search for a special quasirandom structure, and its relaxation to start DFT from (120 atoms): 92 s on 4 vCPUs (Intel Xeon).", "r²SCAN+SOC single point with band energies, 2 runs (12 atoms, 10 k-points, bands at 4 k-points): 39 to 65 s each on 4 vCPUs (AMD EPYC).", "HSE06 single point with unfolded bands (120 atoms, 1 k-point, bands at 4 k-points): 47 min on 16 vCPUs (Intel Xeon).", "Together these used 23 vCPU-hours.", "Its runs, timed or not, include those on its pure end members."]}}